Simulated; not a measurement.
{"formula": "KNaLiPS4", "space_group": "I-4", "property": "elastic stiffness", "method": {"name": "r²SCAN, from the stresses under strains of about 1% with the atoms relaxed, at 0 K", "program": "dft", "known_error": "In our tests of r²SCAN on semiconductors and insulators without moments, the bulk modulus was typically 6% from the measured one (167 crystals), and the shear modulus 4%, mostly too high (57)."}, "notes": ["The constants are the independent ones, in Voigt's notation, with x along a and y in the plane of a and b.", "The first three moduli are a polycrystal's, as Hill's means of Reuss's and Voigt's bounds, and they give the sound speeds and the Debye temperature. The hydrostatic bulk modulus is a single crystal's, in the limit of zero pressure. The minimum conductivity is Cahill's estimate of what vibrations alone would carry in the same solid fully disordered, at high temperature, and isn't the crystal's.", "An elastically stable crystal can still have unstable vibrations.", "The remaining notes are on the crystal's structure and ground state.", "The gap in r²SCAN is typically 20 to 30% too narrow, by our tests."], "structure": {"cell": {"a": 6.727, "c": 8.096}, "sites": [["K", "2a", 0, 0, 0], ["Na", "2c", 0, 0.5, 0.25], ["Li", "2d", 0, 0.5, 0.75], ["P", "2b", 0, 0, 0.5], ["S", "8g", 0.1586, 0.1969, 0.6421]], "relaxed_in": "r²SCAN", "starting_structure": "a calculated one from the Open Quantum Materials Database"}, "values": {"bulk_modulus_GPa": 28.6, "shear_modulus_GPa": 14.7, "young_modulus_GPa": 37.7, "poisson_ratio": 0.28, "elastically_stable": true, "elastic_constants_GPa": {"C11": 59.6, "C12": 20.2, "C13": 18.3, "C33": 34.4, "C44": 15.4, "C66": 12.5, "C16": -1.8}, "density_g_per_cm3": 2.07, "hydrostatic_bulk_modulus_GPa": 27.5, "bulk_modulus_bounds_GPa": [27.5, 29.7], "shear_modulus_bounds_GPa": [14.3, 15.1], "universal_anisotropy_index": 0.35, "bulk_over_shear_modulus": 1.94, "young_moduli_along_x_y_z_GPa": [47.3, 47.3, 26.0], "linear_compressibilities_along_x_y_z_per_TPa": [7.76, 7.76, 20.8], "longitudinal_sound_speed_km_per_s": 4.83, "transverse_sound_speed_km_per_s": 2.67, "mean_sound_speed_km_per_s": 2.97, "debye_temperature_K": 312, "minimum_lattice_thermal_conductivity_W_per_m_K": 0.7}, "ground_state": {"method": "r²SCAN", "program": "dft", "energy_above_hull_meV_per_atom": 0, "magnetic_order": "none"}, "run_times": {"this_property": ["r²SCAN relaxation in a fixed cell for the elastic constants, 4 runs (8 atoms, 108 k-points): from 9 s (4 steps) to 31 s (6 steps) on 16 vCPUs (Intel Xeon), summing to 76 s.", "r²SCAN relaxation in a fixed cell for the elastic constants (8 atoms, 108 k-points, 3 steps): 20 s on 4 vCPUs (Intel Xeon).", "Together these used 22 vCPU-minutes."]}}